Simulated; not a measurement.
{"fragment": "SiCl4", "formula": "SiCl4", "covered_by": "O*, 12 in the cell, or 8.9 a nm²", "face": "Mo₃Si(110)", "about": "Part of a network of reactions for the thermal atomic layer deposition of Mo3Si on itself. The slab was cut from the crystal at rev-vdW-DF2's lattice (a = 4.891 Å), and is 6.7 Å thick, with its lowest 44% of atoms held and Si outermost. In rev-vdW-DF2 it had the lowest surface energy of 15 endings of 5 low-index faces that aren't polar, each in its smallest cell, at chemical potentials midway between those of the film's equilibria with its two neighbouring solids. In rev-vdW-DF2's tests of this slab with Cl, CO and an adatom, a finer k-mesh than the energies' moved an energy of adsorption by up to 0.008 eV (0.5%), a wider cell (where the site was the same) by 0.005 eV (0.3%), and more held layers by 0.05 eV (3.1%), where the percentages are of those energies' mean size.", "method": "Plane-wave PAW DFT in our DFT code. rev-vdW-DF2 made the structures and vibrations, from starts that learned potentials proposed, and r²SCAN+rVV10, optB88-vdW and RPBE are single points on those structures. optB88-vdW is close kin to rev-vdW-DF2, so their agreement shows little. RPBE has no dispersion, so it binds large fragments too weakly, to the slab and to each other. A star marks what is adsorbed. Energies are electronic, with no zero-point energy unless they say so. PET-MAD ran with D3 dispersion. The slab is Mo48Si24, with its lowest 32 atoms held, in a cell of 1.35 nm² by 25 Å, with a dipole correction. Its k-mesh is 2×2 shifted for structures and 3×3 shifted for energies, which are extrapolated from a Gaussian smearing of 0.2 eV. Each energy had a search for lower electronic states. rev-vdW-DF2's also tested for a magnet, and the other methods have spin only where it found one. In a bond or a structure the slab's atoms are marked (s) and the layer's (l), and z is from the slab's highest atom under the layer alone. Atoms count as bonded within 1.22 times the sum of their covalent radii plus 0.1 Å, and hollows of different stacking aren't told apart. Wavenumbers are with the slab held still, so by the reduced mass the stretch of a bond to one of its atoms is too low, by up to about half where that atom is much the lighter. The layer is held still too, so the stretch of a heavy atom's bond to one of its light atoms can be several times too low. The layer's copies are spectators, and whatever the equation names is added to them. Every structure has that same count, which stay whole on the slab but are arranged anew, and its energy is taken against the layer alone, as its own search arranged it, which needn't be the lowest way. What is added can squeeze the spectators into the rest of a small cell, which can cost more than on a wide face at this coverage. Only a metal atom that is added, bare or in a complex, may bond to spectators, and not if one of its ligands is their like. Any other bond to one counts as another species, and so as another step. Whether such a layer would form, or last at a process's temperature, isn't tested here.", "the_layer_alone_in_rev-vdW-DF2": {"copies_by_their_bonds": {"O to 2 Mo and 1 Si": 12}}, "known_errors": ["Against 9 binding energies of H, O and small molecules on Ru, Rh and Ir, derived from measurements, the mean absolute error was 0.33 eV (29% of the mean size) in rev-vdW-DF2, 0.49 (43%) in r²SCAN+rVV10, 0.33 (29%) in optB88-vdW and 0.29 (25%) in RPBE. In rev-vdW-DF2, all of them were too strong. RPBE's error is mostly that of NH₃ and two alkanes, which it binds too weakly or not at all. In rev-vdW-DF2, 7 differences between them of over 0.2 eV (0.61 on average) were 25% off, and 100% had the right sign. So rev-vdW-DF2 missed our pass mark (0.2 eV and 25%, with differences under 50% off and 85% right in sign). Trends between faces are barely tested. No measured case had a halogen, a precursor or a large ligand, or was on Mo or a compound.", "That check is of clean faces. Among spectators only two values were checked, water's binding among O on Ru and CO's barrier to burning among O on Rh (with 0.44 of a layer, against the measured 0.5), and the mean absolute error was 0.18 eV (20% of the mean size) in rev-vdW-DF2, 0.33 (37%) in r²SCAN+rVV10, 0.18 (21%) in optB88-vdW and 0.27 (30%) in RPBE. These are too few for a pass.", "A lower arrangement may exist. A fragment that is no step's reactant has seldom had such a start.", "Of 161 random states and tops on covered faces, a search twice as long from another seed found one lower by over 0.1 eV for 29 (18%), by 1.12 eV at most, and only a higher one for 25. It found one for 1 of the 2 that had none.", "In 14 random cases with no spin in the narrower cells, VASP's r²SCAN+rVV10 gave the saddles' heights over their two ends within 0.008 eV of this program's on average (1.0% of their mean size), and 0.04 eV at worst."], "search": "The learned potential PET-MAD relaxed 56 starts, and then 48 changes to the lowest. The starts brought the free molecule down onto the layer or into a hole in it, or took its poses from the clean face, so a lower form may lie behind a barrier. Another learned potential relaxed the lowest again. DFT relaxed 5 of the proposed structures.", "reaction": "SiCl4(g) → SiCl4*", "its_energy_eV": {"covered": {"rev-vdW-DF2": -0.46, "r²SCAN+rVV10": -0.52, "optB88-vdW": -0.62, "RPBE": 0.26, "range": "0.88 eV, 189% of their mean size (0.16 eV without RPBE)", "signs": "differ, but only by RPBE's"}, "clean": {"rev-vdW-DF2": -0.43, "r²SCAN+rVV10": -0.47, "optB88-vdW": -0.54, "RPBE": 0.3}}, "rise_from_the_clean_face_eV": {"rev-vdW-DF2": -0.03, "r²SCAN+rVV10": -0.04, "optB88-vdW": -0.08, "RPBE": -0.04, "range": "0.05 eV, of values near zero (0.05 eV without RPBE)", "signs": "too near zero to tell"}, "in_rev-vdW-DF2": {"bonded": "it lies clear of the slab", "bonded_on_the_clean_face": "no bond to the slab", "bonds_to_the_slab_Å": "none, and the nearest contact is 3.46 Å", "own_bonds_Å": {"Cl1–Si2": 2.03, "Si2–Cl3": 2.06, "Si2–Cl4": 2.02, "Si2–Cl5": 2.03}, "bader_charge_e": 0.02, "bader_charges_e": {"Cl1": -0.7, "Si2": 2.87, "Cl3": -0.73, "Cl4": -0.7, "Cl5": -0.71}, "work_function_eV": {"the_layer_alone": 5.59, "with_it": 5.46}, "wavenumbers_cm-1": "12 20 26 35 38 44 140 141 205 206 209 394 558 594 600", "to_the_nearest_spectators_Å": ["Cl1–O(l) 3.29", "Cl4–O(l) 3.34", "Cl1–O(l) 3.40"], "structure_Å": "Cl1 0.00 0.00 3.29; Si2 -0.77 1.78 3.91; Cl3 -2.48 2.16 2.84; Cl4 0.56 3.27 3.61; Cl5 -1.27 1.66 5.88; O(l) 1.05 -1.35 0.47; O(l) 1.88 4.49 0.80; O(l) 0.39 1.88 0.49"}, "run_times": ["a search for a fragment's layers with the learned potential PET-MAD (104 atoms): 3,660 s on 16 vCPUs (AMD EPYC).", "anneals by molecular dynamics, and relaxations with a learned potential, and not DFT (84 atoms): 90 s on one shared H100.", "relaxations with a learned potential, and not DFT, 2 runs (84 to 89 atoms): 1 to 2 s each on one shared H100.", "rev-vdW-DF2 relaxation of a slab in our DFT code, 9 runs (84 to 89 atoms): 78 to 366 s each on 16 vCPUs (AMD EPYC, Intel Xeon).", "rev-vdW-DF2 single point on a slab in our DFT code, with a search for lower electronic states, 4 runs (84 to 89 atoms): 28 to 1,236 s each on 16 vCPUs (AMD EPYC, Intel Xeon).", "a search for a fragment's poses with the learned potential PET-MAD (77 atoms): 465 s on 16 vCPUs (AMD EPYC).", "a search for a fragment's poses among spectators with the learned potential PET-MAD (89 atoms): 288 s on 16 vCPUs (Intel Xeon).", "r²SCAN+rVV10 single point on a slab in our DFT code, with a search for lower electronic states, 2 runs (84 to 89 atoms): 395 to 531 s each on 16 vCPUs (Intel Xeon).", "optB88-vdW single point on a slab in our DFT code, with a search for lower electronic states, 2 runs (84 to 89 atoms): 53 to 56 s each on 16 vCPUs (AMD EPYC).", "RPBE single point on a slab in our DFT code, with a search for lower electronic states, 2 runs (84 to 89 atoms): 46 to 92 s each on 16 vCPUs (AMD EPYC, Intel Xeon).", "rev-vdW-DF2 force constants of an adsorbate by finite differences in our DFT code (89 atoms): 489 s on 16 vCPUs (AMD EPYC)."]}